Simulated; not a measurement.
{"formula": "Hf3FeRu2", "space_group": "P4/mmm", "property": "magnetic moments under pressure", "method": {"name": "r²SCAN, from cells of slightly less and more volume with the shape and atoms relaxed, at 0 K", "program": "dft", "known_error": "In our tests of r²SCAN on three strongly magnetic metals, the net moment's fall with pressure was within 12% of the measured one in two of them, but three times too small in YFe₂, and in 29 crystals whose d ln m/d ln V was 1 or more, another meta-GGA found no magnetic order in half, and typically differed by a factor of two in the rest."}, "notes": ["The values leave out spin–orbit coupling.", "The remaining notes are on the crystal's structure and ground state.", "r²SCAN puts the magnetic metals Cr, Fe and Co too low in energy beside many of their compounds, so one that has been made can seem unstable, most of all where that element is among its competing phases.", "r²SCAN can give a metal moments that are too large, or that the real one lacks, and can choose the wrong order."], "structure": {"cell": {"a": 3.208, "c": 9.575}, "sites": [["Hf", "1a", 0, 0, 0], ["Hf", "2g", 0, 0, 0.3393], ["Fe", "1d", 0.5, 0.5, 0.5], ["Ru", "2h", 0.5, 0.5, 0.1685]], "relaxed_in": "r²SCAN", "starting_structure": "a calculated one from the Alexandria database"}, "values": {"log_moment_slope_with_log_volume": 2.96, "hydrostatic_bulk_modulus_GPa": 190}, "ground_state": {"method": "r²SCAN", "program": "dft", "energy_above_hull_meV_per_atom": 21, "magnetic_order": "antiferromagnetic"}, "notes_on_the_results": {"notes": ["With 2% less and more volume (steps of 0.02 in ln V), and the shape and atoms relaxed, in the same magnetic order, the pressure changes by +3.97 and −3.64 GPa, which is a bulk modulus of 190 GPa. Each 1% of volume changes a by 0.33% and c by 0.34%.", "The integral of the spin density's size, which is 0.33 μB per atom, changes by −5.83% when squeezed and by +6.02% when stretched, so d ln m/d ln V is 2.96."]}, "run_times": {"this_property": ["r²SCAN relaxation in a fixed cell, 5 runs (12 atoms, 484 k-points, spin-polarised): from 27 s (1 step) to 66 s (3 steps) on 16 vCPUs (AMD EPYC), summing to 4.3 min."]}}